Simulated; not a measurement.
{"formula": "SrGa2Se4", "space_group": "Cccm", "property": "thermal expansion", "method": {"name": "the quasi-harmonic approximation to first order (Grüneisen's relation), by finite displacements in r²SCAN+rVV10", "program": "The DFT code for the forces and stresses, with our own scripts for the phonons and their sums", "known_error": "In our test of r²SCAN on 31 insulators without moments, mostly simple and all bonded in three dimensions, the mean coefficient near 300 K was typically 9% from the measured one, and nine in ten were within 20%, while the seven whose axes were compared, all uniaxial, were typically 1 × 10⁻⁶/K off along an axis and 4 at worst, which a crystal that expands more may exceed."}, "notes": ["The phonons are frozen waves at 3 special wavevectors, in supercells of up to 28 atoms, with the crystal pulled and pushed by up to 0.8%.", "The modes and the stiffness are kept as at 0 K, so above 300 K a real crystal's coefficient usually rises further than these do.", "The full quasi-harmonic approximation, which lets the crystal soften as it swells, tends to overshoot in insulators. Here the full approximation takes each frequency as a straight line in the strain. In our test on seven cubic crystals, a fifth to a third of its rise over the first-order value came from that simplification.", "The listed modes are at the volume of 0 K, and their Grüneisen parameters are for pressure from all sides. A single mode's is less sure than a group's, above all at a low frequency.", "Left out are defects, melting and other changes of phase, and any anharmonicity beyond the modes' shift with strain.", "A mean coefficient is over the directions, and at one temperature unless a range is named. The bulk moduli are Reuss's bound. Those at 0 and 300 K are the static lattice's at those temperatures' volumes, so they have only the softening that comes from swelling. The modes are grouped by frequency, and their Grüneisen parameters are weighted by heat capacity. Those, the thermal pressures and any compliances are at the volume of 0 K with zero-point motion, and the mean coefficient is the thermal pressure over three times the modulus there.", "Wavevectors q are in the reciprocal axes of the conventional cell. After ≡ comes the shortest equivalent one.", "The remaining notes are on the crystal's structure and ground state.", "The gap in r²SCAN+rVV10 is typically 20 to 30% too narrow, by our tests."], "caution": "Some of these results are doubtful; see the notes after them.", "structure": {"cell": {"a": 6.26, "b": 10.871, "c": 10.921}, "sites": [["Sr", "4a", 0, 0, 0.25], ["Ga", "8l", 0.0013, 0.2605, 0], ["Se", "8k", 0.25, 0.25, 0.1693], ["Se", "8l", 0.2352, 0.9189, 0]], "relaxed_in": "r²SCAN+rVV10", "starting_structure": "a calculated one from the Materials Project"}, "values": {"mean_linear_expansion_at_300_K_1e-6_per_K": 13.6, "expansion_by_axis_at_300_K_1e-6_per_K": {"a": 6.7, "b": 17.0, "c": 17.2}, "thermal_pressure_by_axis_at_300_K_MPa_per_K": {"a": 1.3, "b": 1.4, "c": 1.4}, "compliances_at_0_K_per_TPa": {"S11": 11.3, "S22": 19.2, "S33": 18.5, "S12": -2.93, "S13": -2.53, "S23": -4.54}, "mean_linear_expansion_by_temperature_1e-6_per_K": {"100 K": 10.7, "200 K": 13.0, "300 K": 13.6, "400 K": 13.8, "500 K": 13.9, "700 K": 14.0, "1000 K": 14.1, "1300 K": null}, "mean_linear_expansion_from_300_to_1000_K_1e-6_per_K": 14.0, "fully_quasi_harmonic_expansion_at_300_K_1e-6_per_K": 14.6, "mean_gruneisen_parameter_at_300_K": 0.95, "mean_frequency_by_third_of_the_modes_cm-1": {"lowest": 69, "middle": 134, "highest": 238}, "gruneisen_parameter_by_third_of_the_modes": {"lowest": 1.1, "middle": 1.2, "highest": 0.5}, "part_of_mean_expansion_by_third_of_the_modes_1e-6_per_K": {"lowest": 5.4, "middle": 5.8, "highest": 2.4}, "thermal_pressure_at_300_K_MPa_per_K": 1.4, "zero_point_swelling_percent_of_volume": 0.38, "volume_at_300_K_Å3_per_atom": 26.9, "density_at_300_K_g_per_cm3": 4.79, "static_bulk_modulus_GPa": 35, "bulk_modulus_at_0_K_GPa": 34, "bulk_modulus_at_300_K_GPa": 33, "heat_capacity_at_constant_pressure_at_300_K_J_per_K_mol_atoms": 24.0, "specific_heat_at_300_K_J_per_g_K": 0.309, "calculated_wavevectors": [{"at": "q = (0, 0, 1/2)", "percent_of_zone": 25.0, "modes_as_cm-1_and_gruneisen_parameter": [[27, 2.1], [27, 2.1], [30, 1.3], [30, 1.3], [49, 2.0], [49, 2.0], [62, 0.4], [62, 0.4], [75, 1.0], [75, 1.0], [88, 0.7], [88, 0.7], [92, 0.0], [92, 0.0], [104, 0.7], [104, 0.7], [107, 2.0], [107, 2.0], [125, 1.6], [125, 1.6], [135, 1.9], [135, 1.9], [151, 1.3], [151, 1.3], [156, 0.5], [156, 0.5], [177, 0.61], [177, 0.61], [201, 0.34], [201, 0.34], [207, 0.69], [207, 0.69], [214, 0.35], [214, 0.35], [215, 0.8], [215, 0.8], [254, 0.61], [254, 0.61], [273, 0.42], [273, 0.42], [293, 0.55], [293, 0.55]]}, {"at": "q = (1, 0, 1/2) ≡ (0, 1, 1/2)", "percent_of_zone": 25.0, "modes_as_cm-1_and_gruneisen_parameter": [[55, 1.5], [55, 1.5], [59, 1.9], [59, 1.9], [59, 1.7], [59, 1.7], [72, 1.4], [72, 1.4], [76, 1.0], [76, 1.0], [87, 0.2], [87, 0.2], [89, 1.3], [89, 1.3], [110, 1.6], [110, 1.6], [112, 2.4], [112, 2.4], [120, 1.1], [120, 1.1], [129, 1.2], [129, 1.2], [137, 1.9], [137, 1.9], [156, 0.2], [156, 0.2], [181, 0.66], [181, 0.66], [201, 0.38], [201, 0.38], [208, 0.68], [208, 0.68], [209, 0.73], [209, 0.73], [220, 0.41], [220, 0.41], [264, 0.41], [264, 0.41], [275, 0.53], [275, 0.53], [293, 0.52], [293, 0.52]]}, {"at": "q = (1/2, 1/2, 1/2)", "percent_of_zone": 50.0, "modes_as_cm-1_and_gruneisen_parameter": [[44, 0.5], [54, 0.9], [57, 1.3], [58, 0.6], [67, 0.8], [67, 0.9], [71, 1.7], [73, 0.5], [82, 1.5], [82, 0.8], [87, 1.0], [92, 0.7], [95, 1.8], [98, 1.1], [102, 0.2], [105, 0.8], [105, 1.6], [106, 0.9], [112, 1.9], [120, 0.9], [122, 1.8], [131, 1.3], [135, 1.4], [135, 1.7], [139, 1.6], [146, 1.5], [192, 0.26], [194, 0.32], [195, 0.45], [196, 0.41], [205, 0.67], [209, 0.72], [209, 0.7], [213, 0.71], [243, 0.37], [249, 0.29], [259, 0.45], [259, 0.45], [269, 0.49], [276, 0.5], [277, 0.58], [286, 0.54]]}]}, "ground_state": {"method": "r²SCAN+rVV10", "program": "dft", "energy_above_hull_meV_per_atom": 5, "magnetic_order": "none"}, "notes_on_the_results": {"notes": ["As a check, a set that samples the zone more coarsely (one special wavevector, in a supercell of 28 atoms) gives a mean coefficient of 12.9 × 10⁻⁶/K and a mean Grüneisen parameter of 0.91, both at 300 K. Along an axis the two sets' coefficients differ by up to 0.9 × 10⁻⁶/K. Both sets were chosen by the learned potentials PET-OMAD and PET-MAD, which give 17.2 and 14.9 × 10⁻⁶/K for the mean coefficient at 300 K, on structures that the potentials relaxed and DFT didn't.", "By 1300 K its length along an axis has changed by over 1.7%, beyond which this first-order theory isn't trusted. At face value, and if the crystal stays solid, its mean coefficient is 14.1 × 10⁻⁶/K at 1300 K, which isn't counted as a result.", "In the coarser set of wavevectors, the Grüneisen parameters of the groups of modes differ by up to 0.09, and their mean frequencies by up to 5%.", "No mode at these wavevectors has a negative Grüneisen parameter.", "In DFT the crystal has no imaginary mode at the wavevectors that were calculated for these numbers, near the volume that zero-point motion gives it. It is stable throughout the zone in the learned potentials PET-OMAD, PET-MAD and PET-OMat, on structures that the potentials relaxed and DFT didn't.", "A separate calculation of its harmonic spectrum, by frozen waves, found no imaginary mode at its own wavevectors.", "The remaining notes are on the crystal's structure and ground state.", "The crystal lies 5 meV per atom above another structure of this formula, one from OQMD in space group Fddd."]}, "run_times": {"this_property": ["The learned potential PET-OMAD, relaxation, and quasi-harmonic phonons in supercells (14-atom unit cell): 2.1 min on 4 vCPUs (AMD EPYC).", "The learned potential PET-MAD, relaxation, and quasi-harmonic phonons in supercells (14-atom unit cell): 2.2 min on 4 vCPUs (AMD EPYC).", "The learned potential PET-OMat, relaxation, and quasi-harmonic phonons in supercells (14-atom unit cell): 1.8 min on 4 vCPUs (Intel Xeon).", "r²SCAN+rVV10 single point, 26 runs (14 atoms, 75 k-points): from 25 s (526 eV cutoff) to 38 s on 4 vCPUs (Intel Xeon), summing to 13 min.", "r²SCAN+rVV10 single point, 138 runs (28 atoms): from 28 s to 2.5 min (both of those: 45 k-points) on 16 vCPUs, summing to 2.4 h.", "Together these used 40 vCPU-hours."]}}